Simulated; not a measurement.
{"material": "amorphous SiO₂/largely crystalline HfO₂ with an oxide layer of 75% Ti and 25% C", "family": "dipole layers between amorphous silica and largely crystalline hafnia", "design": {"dopant": "Ti", "codopant": "C", "share": 25}, "added_cations_1e14_per_cm2": {"C": 1.81, "Ti": 5.44}, "method": "Learned potentials made this structure. NEP89 quenched the two films, and PET-MAD relaxed them, and then, with every mass set to 25 u, melted the middle of the stack at 5000 K, held it at 3200 K for 4.5 ps, cooled it to 1400 K in 9 ps and then to 100 K, and relaxed it. r²SCAN at 500 eV (PAW, Γ point, dipole correction) then relaxed it for up to 12 steps, towards 0.12 eV/Å. Atoms tagged 0 stayed where the potentials put them, and those tagged 2 moved as one body. The undoped stacks' and crystalline oxides' values were calculated beforehand in the DFT code, with the same PAW files. A threshold shift is the vacuum step of a blank, which is the same stack with a layer of HfO₂, less this stack's. In trials with C alone, no chain of bonds joined the silica to the hafnia in 12 of 16 cells. The shift of such a cell is that of two separate faces with the oxide between them, and not of a bonded gate stack. About half of the carbon was free CO₂.", "check_against_measurements": "This method missed its check: for six elements, differences between mean shifts were 0.32 V off, where 0.25 was allowed and predicting no change gives 0.44. That supports a large change's direction, and not its size. The other quantities are unchecked. No measured shift was compared for C. Measured with Ti alone, in other stacks: about +0.25 V for 1 nm of its oxide (Maeng et al., Applied Physics Letters 96, 082905, 2010).", "limits": "There is no silicon channel, gate metal or fixed charge, and the layer was put at the interface by hand. The potentials have no explicit long-range electrostatics. PET-MAD's energies favour large dipoles more than r²SCAN's do, so it probably exaggerates differences between layers. The slab's free faces can set its gap. The melt's height is fixed by an assumed volume for each oxide, which the added thickness mostly repeats.", "note": "This is one small glass. Its step scatters from glass to glass by 0.6 to 1.2 V, depending on the layer, so only the mean of many is a prediction. A state's shares are as the DFT code divides it among the atoms, and another division would give other shares.", "zero_of_the_shifts": "The blank only adds HfO₂ to HfO₂, which should shift nothing, yet its vacuum step lies 0.26 ± 0.05 V from that of the stack with no layer, for an unknown cause. So the zero of these shifts is unsure by about that much, and those from the blank were mostly more negative than the measured ones. This layer's mean shift is negative from the blank and positive from the stack with no layer, so the calculation doesn't show which way it moves a threshold.", "threshold_shift_of_all_cells_V": {"mean": -0.143, "standard_error": 0.059, "cells": 124, "mean_from_the_stack_with_no_layer": 0.131}, "r2SCAN": {"vacuum_step_hafnia_less_silica_eV": -2.08, "slab_gap_eV": 3.628, "highest_filled_state_shares": {"O": 0.97, "Si": 0.03, "Hf": 0.0, "Ti": 0.0, "C": 0.0}, "lowest_empty_state_shares": {"O": 0.21, "Si": 0.0, "Hf": 0.03, "Ti": 0.75, "C": 0.01}, "threshold_shift_V": 1.114, "largest_force_left_eV_per_angstrom": 0.109, "dopants": {"C": {"effective_coordination_number": 2.49, "oxygen_bond_angstrom": 1.219, "share_of_its_oxygens_on_Si": 0.0, "share_of_its_oxygens_on_Hf": 0.4}, "Ti": {"effective_coordination_number": 4.34, "oxygen_bond_angstrom": 1.858, "share_of_its_oxygens_on_Si": 0.43, "share_of_its_oxygens_on_Hf": 0.33}}, "Si_O_Si_bridges": 43, "oxygens_on_one_Si": 10, "O_O_bonds": 0}, "HSE06_on_that_structure": {"vacuum_step_hafnia_less_silica_eV": -2.23, "slab_gap_eV": 4.957}, "structure_from_the_learned_potentials": {"cell_angstrom": [10.5, 10.5, 29.0], "elements": "O Si Si Si O O O Si O O O O O O O Si O O Si Si O O Si O O Si O O Si O Si O Si O Si O O O Si O O O O O Si Si O O O Si O O O O Si O O Si O O O O O Si O Si O Si Si Si O O O O Hf O O O Hf Hf O Hf O Hf Hf O O Hf O O O O Hf O O O O Hf Hf O O O Hf O O Hf O O O O Hf O Hf Hf O O Hf Hf Hf O O O O O O O O O Hf O O Hf Hf Hf Hf O O O O Hf O O O O Ti O O O C Ti C O O O Ti O O O O O Ti O O O Ti O Ti O", "tags": "000101011001010100111011011100010111100000010000100101010111101011000101121212111112222212121112122222221121222112121211212212111121221211222111111111111111111111111111", "positions_angstrom": [[7.743, 0.365, 5.464], [9.655, 6.299, 8.082], [7.18, 1.645, 6.339], [8.955, 6.425, 10.958], [1.966, 5.513, 5.666], [2.459, 3.36, 9.573], [10.245, 7.582, 7.297], [2.043, 9.631, 10.236], [2.189, 0.739, 10.613], [6.762, 8.245, 5.269], [7.498, 1.3, 7.917], [0.666, 9.072, 10.918], [8.402, 5.485, 7.432], [7.514, 10.026, 12.803], [0.429, 5.288, 8.004], [0.092, 8.539, 12.355], [3.124, 0.401, 6.69], [3.268, 7.054, 7.428], [2.489, 8.003, 14.261], [3.992, 5.44, 13.256], [7.371, 6.015, 10.996], [9.973, 4.476, 5.712], [5.775, 6.356, 11.022], [5.645, 7.776, 11.757], [5.882, 6.712, 7.257], [10.115, 3.752, 11.53], [9.319, 7.581, 12.031], [7.153, 10.092, 10.059], [1.796, 0.036, 7.56], [5.55, 1.588, 6.139], [4.544, 6.226, 8.015], [7.192, 6.271, 14.633], [3.195, 3.532, 8.107], [9.19, 6.945, 9.456], [7.732, 2.59, 12.444], [3.164, 8.714, 10.941], [8.499, 3.617, 11.512], [1.057, 1.199, 8.454], [6.973, 10.341, 8.466], [4.412, 6.795, 5.13], [4.245, 4.676, 7.632], [9.366, 8.758, 5.278], [4.045, 2.17, 8.215], [4.983, 5.29, 11.986], [7.913, 9.271, 5.858], [8.308, 4.665, 6.035], [7.144, 5.593, 5.231], [2.264, 9.379, 8.606], [4.763, 4.855, 14.582], [2.872, 6.86, 5.85], [5.365, 10.351, 8.108], [4.965, 6.333, 9.589], [7.734, 9.245, 7.507], [6.741, 1.735, 11.523], [6.051, 6.814, 5.645], [0.223, 2.647, 10.521], [7.751, 3.126, 6.009], [8.795, 0.159, 13.613], [3.256, 9.374, 13.844], [0.833, 0.348, 20.058], [1.175, 7.803, 13.318], [1.903, 3.441, 7.094], [10.155, 5.319, 11.119], [0.908, 4.65, 6.572], [0.263, 3.5, 12.986], [6.65, 0.121, 11.535], [0.64, 10.018, 6.589], [0.274, 8.526, 6.098], [4.538, 0.976, 7.257], [1.523, 2.015, 9.808], [1.712, 7.989, 5.46], [10.084, 9.785, 13.241], [8.606, 7.516, 20.06], [2.164, 5.802, 22.049], [10.06, 2.273, 19.697], [10.137, 2.307, 21.842], [8.553, 9.282, 18.246], [2.165, 9.303, 22.052], [4.824, 2.387, 19.641], [4.764, 5.724, 19.822], [5.442, 0.574, 15.255], [9.852, 5.82, 19.713], [1.225, 2.345, 18.517], [3.631, 9.302, 23.449], [6.295, 0.559, 22.347], [7.41, 2.31, 22.05], [4.882, 5.808, 21.865], [6.295, 7.557, 22.348], [5.992, 5.885, 18.225], [4.926, 0.556, 23.822], [6.06, 9.45, 18.276], [7.741, 4.059, 23.866], [9.944, 9.155, 19.736], [3.783, 2.954, 17.866], [0.745, 4.182, 20.205], [7.408, 9.308, 22.052], [5.837, 3.794, 16.471], [3.63, 2.301, 23.449], [8.887, 2.307, 23.43], [10.18, 7.557, 23.797], [7.739, 0.56, 23.865], [10.136, 5.806, 21.842], [3.63, 5.802, 23.447], [4.882, 9.307, 21.866], [0.68, 7.444, 20.13], [1.913, 0.264, 18.287], [2.482, 7.551, 23.866], [8.821, 3.869, 19.44], [2.483, 4.052, 23.865], [4.926, 7.553, 23.823], [1.051, 0.552, 22.33], [0.732, 9.038, 18.118], [1.972, 7.441, 17.79], [1.051, 4.052, 22.327], [6.033, 0.58, 20.247], [2.482, 0.552, 23.87], [7.22, 4.227, 18.106], [8.887, 5.806, 23.43], [2.203, 4.171, 18.64], [3.561, 3.987, 20.119], [10.181, 4.054, 23.798], [3.186, 8.92, 18.537], [10.178, 0.557, 23.798], [4.926, 4.056, 23.824], [3.594, 0.744, 19.473], [4.883, 2.309, 21.866], [8.804, 0.585, 20.128], [8.529, 5.972, 18.112], [4.704, 9.492, 19.725], [8.176, 4.333, 16.211], [2.165, 2.301, 22.052], [7.274, 7.642, 18.474], [1.05, 7.553, 22.328], [8.886, 9.306, 23.43], [7.475, 0.494, 18.672], [7.41, 5.807, 22.051], [3.004, 6.265, 19.111], [6.465, 2.256, 18.38], [7.741, 7.556, 23.864], [6.295, 4.058, 22.348], [10.136, 9.307, 21.842], [6.978, 3.301, 13.683], [5.753, 7.609, 20.136], [2.883, 5.149, 16.887], [1.358, 3.978, 14.325], [8.915, 1.644, 13.001], [6.099, 4.11, 20.134], [8.803, 0.451, 15.215], [7.828, 6.945, 15.551], [9.948, 1.533, 16.23], [4.48, 0.396, 15.859], [5.104, 10.372, 11.872], [0.699, 5.527, 15.089], [7.179, 7.687, 16.34], [6.665, 4.471, 14.983], [10.491, 3.303, 15.84], [0.901, 0.644, 16.546], [0.563, 5.652, 17.93], [3.536, 0.255, 16.52], [9.066, 1.667, 17.845], [4.274, 8.86, 12.318], [2.296, 7.795, 15.852], [2.589, 4.702, 13.139], [2.724, 2.982, 15.175], [3.901, 3.887, 16.183], [3.665, 7.027, 13.546], [9.961, 5.165, 16.312], [9.098, 6.805, 15.626]]}, "structure_after_r2SCAN": {"cell_angstrom": [10.5, 10.5, 29.0], "elements": "O Si Si Si O O O Si O O O O O O O Si O O Si Si O O Si O O Si O O Si O Si O Si O Si O O O Si O O O O O Si Si O O O Si O O O O Si O O Si O O O O O Si O Si O Si Si Si O O O O Hf O O O Hf Hf O Hf O Hf Hf O O Hf O O O O Hf O O O O Hf Hf O O O Hf O O Hf O O O O Hf O Hf Hf O O Hf Hf Hf O O O O O O O O O Hf O O Hf Hf Hf Hf O O O O Hf O O O O Ti O O O C Ti C O O O Ti O O O O O Ti O O O Ti O Ti O", "tags": "000101011001010100111011011100010111100000010000100101010111101011000101121212111112222212121112122222221121222112121211212212111121221211222111111111111111111111111111", "positions_angstrom": [[7.743, 0.365, 5.464], [9.655, 6.299, 8.082], [7.18, 1.645, 6.339], [8.87, 6.41, 10.938], [1.966, 5.513, 5.666], [2.472, 3.346, 9.578], [10.245, 7.582, 7.297], [1.996, 9.612, 10.225], [2.149, 0.715, 10.622], [6.762, 8.245, 5.269], [7.498, 1.3, 7.917], [0.584, 9.056, 10.834], [8.402, 5.485, 7.432], [7.363, 9.977, 12.716], [0.429, 5.288, 8.004], [0.002, 8.524, 12.264], [3.124, 0.401, 6.69], [3.268, 7.054, 7.428], [2.362, 7.894, 14.19], [3.814, 5.343, 13.12], [7.295, 5.989, 10.983], [9.973, 4.476, 5.712], [5.706, 6.34, 11.014], [5.578, 7.738, 11.795], [5.882, 6.712, 7.257], [10.006, 3.713, 11.422], [9.211, 7.586, 11.989], [7.116, 9.957, 10.025], [1.796, 0.036, 7.56], [5.55, 1.588, 6.139], [4.544, 6.226, 8.015], [6.945, 6.07, 14.365], [3.195, 3.532, 8.107], [9.159, 6.927, 9.45], [7.615, 2.504, 12.15], [3.065, 8.654, 10.965], [8.399, 3.542, 11.247], [1.057, 1.199, 8.454], [6.973, 10.341, 8.466], [4.412, 6.795, 5.13], [4.245, 4.676, 7.632], [9.366, 8.758, 5.278], [4.045, 2.17, 8.215], [4.868, 5.248, 11.901], [7.913, 9.271, 5.858], [8.308, 4.665, 6.035], [7.144, 5.593, 5.231], [2.264, 9.379, 8.606], [4.539, 4.629, 14.401], [2.872, 6.86, 5.85], [5.365, 10.351, 8.108], [4.923, 6.371, 9.582], [7.734, 9.245, 7.507], [6.609, 1.646, 11.261], [6.051, 6.814, 5.645], [0.206, 2.656, 10.443], [7.751, 3.126, 6.009], [8.676, 0.127, 13.428], [3.175, 9.263, 13.857], [0.554, 0.128, 19.82], [1.074, 7.774, 13.216], [1.903, 3.441, 7.094], [10.06, 5.304, 11.155], [0.908, 4.65, 6.572], [0.058, 3.381, 12.91], [6.516, 0.04, 11.428], [0.64, 10.018, 6.589], [0.274, 8.526, 6.098], [4.538, 0.976, 7.257], [1.529, 2.006, 9.799], [1.712, 7.989, 5.46], [9.995, 9.782, 13.133], [8.341, 7.271, 19.787], [1.875, 5.544, 21.764], [9.789, 2.028, 19.427], [9.848, 2.049, 21.557], [8.26, 9.017, 17.964], [1.876, 9.045, 21.766], [4.567, 2.124, 19.354], [4.498, 5.454, 19.528], [5.26, 0.365, 15.052], [9.571, 5.558, 19.431], [0.942, 2.084, 18.249], [3.342, 9.043, 23.164], [6.006, 0.3, 22.062], [7.121, 2.052, 21.765], [4.594, 5.55, 21.58], [6.006, 7.298, 22.062], [5.721, 5.595, 17.936], [4.637, 0.297, 23.537], [5.77, 9.201, 17.998], [7.452, 3.8, 23.581], [9.641, 8.932, 19.457], [3.518, 2.614, 17.581], [0.482, 3.931, 19.911], [7.119, 9.05, 21.767], [5.637, 3.478, 16.189], [3.342, 2.043, 23.164], [8.598, 2.049, 23.145], [9.891, 7.299, 23.512], [7.45, 0.302, 23.58], [9.847, 5.548, 21.557], [3.341, 5.544, 23.162], [4.593, 9.049, 21.581], [0.438, 7.201, 19.808], [1.665, 0.046, 18.055], [2.194, 7.293, 23.58], [8.553, 3.63, 19.178], [2.194, 3.794, 23.58], [4.637, 7.295, 23.537], [0.762, 0.294, 22.045], [0.416, 8.89, 17.856], [1.618, 7.248, 17.65], [0.762, 3.794, 22.042], [5.778, 0.322, 19.966], [2.193, 0.293, 23.585], [6.968, 3.963, 17.804], [8.598, 5.548, 23.144], [1.943, 3.898, 18.305], [3.296, 3.724, 19.794], [9.892, 3.795, 23.513], [2.853, 8.671, 18.415], [9.889, 0.298, 23.512], [4.637, 3.797, 23.538], [3.33, 0.497, 19.256], [4.594, 2.05, 21.581], [8.519, 0.318, 19.847], [8.251, 5.728, 17.847], [4.442, 9.244, 19.459], [7.957, 4.118, 15.93], [1.876, 2.042, 21.766], [6.988, 7.386, 18.2], [0.761, 7.295, 22.042], [8.598, 9.048, 23.145], [7.21, 0.24, 18.375], [7.121, 5.549, 21.765], [2.766, 5.945, 18.714], [6.222, 2.004, 18.121], [7.452, 7.298, 23.579], [6.006, 3.799, 22.063], [9.847, 9.048, 21.557], [6.83, 3.176, 13.387], [5.478, 7.343, 19.852], [2.525, 4.685, 16.456], [1.222, 3.863, 14.165], [8.794, 1.556, 12.705], [5.827, 3.855, 19.862], [8.637, 0.471, 15.01], [7.529, 6.76, 15.304], [9.846, 1.411, 16.05], [4.322, 0.118, 15.68], [4.97, 10.341, 11.792], [0.395, 5.42, 14.818], [6.82, 7.459, 16.085], [6.439, 4.267, 14.725], [10.383, 3.194, 15.745], [0.782, 0.451, 16.257], [0.298, 5.46, 17.676], [3.426, -0.075, 16.398], [8.844, 1.433, 17.606], [4.2, 8.822, 12.315], [2.086, 7.602, 15.752], [2.385, 4.651, 12.958], [2.556, 2.637, 14.768], [3.682, 3.482, 15.868], [3.529, 6.911, 13.499], [9.716, 5.014, 16.048], [8.792, 6.67, 15.426]]}, "run_times": ["melt and quench of 2 cells with the learned potential PET-MAD, 64 runs (168 atoms): 2,254 to 6,858 s each on 4 vCPUs (AMD EPYC, Intel Xeon).", "r²SCAN relaxation, 124 runs (168 atoms): 97 to 1,110 s each on 16 vCPUs (AMD EPYC, Intel Xeon).", "HSE06 single point, 4 runs (168 atoms): 434 to 783 s each on 16 vCPUs (AMD EPYC, Intel Xeon)."]}